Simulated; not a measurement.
{"formula": "Rb3La2YSe6", "space_group": "C2/m", "property": "electric field gradients and quadrupole couplings", "method": {"name": "r²SCAN+rVV10", "program": "dft", "known_error": "In our tests on 74 crystals, 83 quadrupole couplings of various elements lay typically 10% from the measured ones, and within 25% four times in five, though small ones can be far off."}, "notes": ["The gradients are for atoms at rest. Vzz is the tensor's principal value of largest size. A coupling is the size of eQVzz/h, for the isotope's tabulated quadrupole moment Q (Stone, IAEA, INDC(NDS)-0833, 2021). A site's number counts its element's sites in the structure's order.", "The remaining notes are on the crystal's structure and ground state.", "The gap in r²SCAN+rVV10 is typically 20 to 30% too narrow, by our tests."], "values": {"sites": {"Rb1": {"Vzz_1e21_V_per_m2": -4.54, "asymmetry": 0.1, "isotope": "87Rb", "quadrupole_coupling_size_MHz": 14.7, "highest_NQR_line_MHz": 7.34}, "Rb2": {"Vzz_1e21_V_per_m2": -4.36, "asymmetry": 0.0, "isotope": "87Rb", "quadrupole_coupling_size_MHz": 14.1, "highest_NQR_line_MHz": 7.04}, "La": {"Vzz_1e21_V_per_m2": 4.73, "asymmetry": 0.01, "Vzz_axis": "at 58° to its shortest bond (to Se)", "isotope": "139La", "quadrupole_coupling_size_MHz": 23.6, "highest_NQR_line_MHz": 5.05}, "Y": {"Vzz_1e21_V_per_m2": 1.08, "asymmetry": 0.05}, "Se1": {"Vzz_1e21_V_per_m2": 2.43, "asymmetry": 0.24}, "Se2": {"Vzz_1e21_V_per_m2": 2.39, "asymmetry": 0.25}}}, "structure": {"cell": {"a": 7.553, "b": 13.082, "c": 8.282, "beta": 107.72}, "sites": [["Rb", "2a", 0, 0, 0], ["Rb", "4g", 0, 0.3311, 0], ["La", "4h", 0, 0.1665, 0.5], ["Y", "2d", 0, 0.5, 0.5], ["Se", "4i", 0.246, 0, 0.7028], ["Se", "8j", 0.2283, 0.3391, 0.7021]], "relaxed_in": "r²SCAN+rVV10", "starting_structure": "a calculated one from the Alexandria database"}, "ground_state": {"method": "r²SCAN+rVV10", "program": "dft", "energy_above_hull_meV_per_atom": 6, "magnetic_order": "none"}, "run_times": {"this_property": ["r²SCAN+rVV10 single point with electric field gradients (12 atoms, 100 k-points): 17 s on 16 vCPUs (Intel Xeon)."]}}